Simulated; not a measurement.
{"formula": "ZnSnSbP", "space_group": "Cc", "property": "Seebeck coefficient against doping and temperature", "of": {"carriers": "holes"}, "method": {"name": "Boltzmann equation at a constant relaxation time, on HSE06's bands with spin–orbit coupling, as our own script fitted them to its levels and r²SCAN's", "program": "The DFT code and BoltzTraP2 26.3.1", "known_error": "In our tests on 16 doped crystals with gaps under 1 eV in r²SCAN, it missed 66 measured coefficients by 20 μV/K in the median, and nine in ten by under 70."}, "notes": ["BoltzTraP2 interpolated the bands from 760 k-points that symmetry leaves distinct, and misses further points near the edges by about 3 meV.", "Each mass is that of one parabolic band with as many holes and the same conductivity or Seebeck coefficient. Those are of the holes alone, and count the undoped crystal's own among them.", "The values without an axis are for grains of all orientations side by side. In so low a symmetry the axes are the conductivity's principal ones, which are found anew at each doping and temperature.", "While one sign of carrier conducts, the coefficient depends on how the relaxation time changes with energy, and not on its length. The second set of values has scattering in proportion to the density of states, which in doped crystals missed measurements by more, nearly always falling short, and sometimes had the wrong sign.", "Doping only moves the Fermi level in the static crystal's bands, which is crude at 10²¹ per cm³. Phonon drag and polarons are left out, and whether the crystal can be so doped or so heated isn't calculated.", "The remaining notes are on the crystal's structure and ground state.", "Without spin–orbit coupling, a narrow gap in r²SCAN+rVV10 of a compound of Sb, Te, Hg or Tl can be too wide as well as too narrow."], "caution": "Some of these results are doubtful; see the notes after them.", "structure": {"cell": {"a": 8.429, "b": 8.431, "c": 7.268, "beta": 125.34}, "sites": [["Zn", "4a", 0, 0.1494, 0], ["Sn", "4a", 0.0378, 0.3886, 0.5008], ["Sb", "4a", 0.1316, 0.1097, 0.7513], ["P", "4a", 0.1564, 0.3652, 0.2499]], "relaxed_in": "r²SCAN+rVV10", "starting_structure": "a calculated one from the Open Quantum Materials Database"}, "values": {"net_doping_per_cm3": [1e+18, 1e+19, 1e+20, 1e+21], "seebeck_coefficient_microvolt_per_K": {"300 K": [352, 174, 68, 30], "600 K": [474, 283, 138, 61], "900 K": [534, 364, 197, 89]}, "seebeck_coefficient_with_scattering_by_density_of_states_microvolt_per_K": {"300 K": [276, 102, 13, 6], "600 K": [380, 190, 50, 14], "900 K": [421, 256, 93, 24]}, "seebeck_coefficient_by_axis_microvolt_per_K": {"best conducting": {"300 K": [348, 169, 60, 25], "600 K": [462, 271, 123, 50], "900 K": [524, 346, 177, 75]}, "second": {"300 K": [361, 185, 84, 34], "600 K": [498, 308, 161, 67], "900 K": [549, 394, 222, 96]}, "third": {"300 K": [370, 196, 92, 41], "600 K": [517, 327, 179, 80], "900 K": [567, 419, 246, 114]}}, "conductivity_over_relaxation_time_1e18_per_ohm_m_s": {"300 K": [0.13, 1.2, 7.9, 54], "600 K": [0.097, 0.93, 7.4, 53], "900 K": [0.081, 0.78, 6.9, 51]}, "conductivity_over_relaxation_time_by_axis_1e18_per_ohm_m_s": {"best conducting": {"300 K": [0.29, 2.7, 16, 83], "600 K": [0.21, 2.0, 15, 81], "900 K": [0.16, 1.6, 13, 78]}, "second": {"300 K": [0.062, 0.59, 4.9, 46], "600 K": [0.054, 0.53, 4.9, 46], "900 K": [0.052, 0.5, 4.8, 44]}, "third": {"300 K": [0.026, 0.26, 2.4, 31], "600 K": [0.026, 0.25, 2.6, 31], "900 K": [0.028, 0.27, 2.7, 31]}}, "undoped_seebeck_coefficient_microvolt_per_K": {"600 K": -242, "900 K": -175}, "undoped_seebeck_coefficient_with_scattering_by_density_of_states_microvolt_per_K": {"600 K": -446, "900 K": -218}, "undoped_seebeck_coefficient_by_axis_microvolt_per_K": {"best conducting": {"600 K": -17, "900 K": -22}, "second": {"600 K": -505, "900 K": -332}, "third": {"600 K": -567, "900 K": -388}}, "undoped_conductivity_over_relaxation_time_1e18_per_ohm_m_s": {"600 K": 0.00049, "900 K": 0.021}, "undoped_conductivity_over_relaxation_time_by_axis_1e18_per_ohm_m_s": {"best conducting": {"600 K": 0.00082, "900 K": 0.033}, "second": {"600 K": 0.00042, "900 K": 0.018}, "third": {"600 K": 0.00023, "900 K": 0.011}}, "undoped_carriers_of_each_sign_per_cm3": {"600 K": 1900000000000000.0, "900 K": 1e+17}, "fermi_level_below_the_valence_band_top_eV": {"300 K": [-0.04, 0.04, 0.17, 0.47], "600 K": [-0.15, -0.02, 0.14, 0.46], "900 K": [-0.29, -0.11, 0.1, 0.44]}, "conductivity_mass_in_electron_masses": {"300 K": [0.22, 0.24, 0.36, 0.52], "600 K": [0.29, 0.3, 0.38, 0.53], "900 K": [0.36, 0.36, 0.41, 0.55]}, "seebeck_mass_in_electron_masses": {"300 K": [0.33, 0.35, 0.5, 1.0], "600 K": [0.43, 0.45, 0.58, 1.0], "900 K": [0.55, 0.57, 0.67, 1.0]}, "highest_power_factor_over_relaxation_time_1e10_W_per_m_K2_s": {"300 K": 5.2, "600 K": 20, "900 K": 41}, "doping_at_that_power_factor_per_cm3": {"300 K": 4e+20, "600 K": 1e+21, "900 K": 1e+21}, "seebeck_coefficient_at_that_power_factor_microvolt_per_K": {"300 K": 44, "600 K": 61, "900 K": 89}, "with_a_coefficient_of_at_least_100_microvolt_per_K": {"highest_power_factor_over_relaxation_time_1e10_W_per_m_K2_s": {"300 K": 3.8, "600 K": 17, "900 K": 40}, "doping_at_that_power_factor_per_cm3": {"300 K": 2e+19, "600 K": 3e+20, "900 K": 7e+20}, "seebeck_coefficient_at_that_power_factor_microvolt_per_K": {"300 K": 123, "600 K": 101, "900 K": 101}}, "gap_of_these_bands_eV": 0.91}, "ground_state": {"method": "r²SCAN+rVV10", "program": "dft", "energy_above_hull_meV_per_atom": 24, "magnetic_order": "none"}, "notes_on_the_results": {"notes": ["The bands are r²SCAN's, corrected by a fit to HSE06's own levels at 55 k-points. Near the edges the fit misses a point that is left out of it by about 5 meV, on average.", "The bands have a gap of 0.91 eV, against a gap of 0.53 eV in r²SCAN with spin–orbit coupling. HSE06 was made self-consistent on a thin k-mesh, which can widen a narrow gap by about 0.05 eV.", "Within 0.3 eV of their top, the valence bands have maxima at Γ (one valley) and at Γ (one valley, 0.21 eV lower).", "The undoped crystal's own electrons and holes change the coefficient by 10 μV/K or more up to 10¹⁸ per cm³ at 900 K, and the second set's often at heavier doping and lower temperature too. Those values hang on the gap, and on giving electrons and holes the same relaxation time.", "The undoped values hang on the gap, and the coefficient above all on the assumption that electrons and holes have the same relaxation time. At 600 K they hold only for a perfect crystal, since a real one's defects can outnumber so few carriers. At 300 K the gap is too wide for the sums to give them.", "The highest power factor is sought among the dopings of 10¹⁷ to 10²¹ per cm³ that give the coefficient the carriers' own sign, and leave the Fermi level within 0.5 eV of the gap. At 600 and 900 K it is still rising at one of those limits. At 300, 600 and 900 K its coefficient is under 100 μV/K in size, so the carriers' own conduction of heat would leave a poor thermoelectric."]}, "run_times": {"this_property": ["r²SCAN single point, 2 runs (8 atoms): 9 s (48 k-points) and 14 s (200 k-points) on 4 vCPUs (Intel Xeon).", "r²SCAN single point with band energies (8 atoms, 120 k-points, bands at 172 k-points): 23 s on 4 vCPUs (AMD EPYC 9R45).", "r²SCAN single point with band energies (8 atoms, 120 k-points, bands at 15 k-points): 3 s on one H100 GPU.", "r²SCAN+SOC single point with band energies, 10 runs (8 atoms, 100 k-points): from 14 s (bands at 8 k-points) to 53 s (bands at 129 k-points) on 16 vCPUs (AMD EPYC), summing to 5.3 min.", "Gaussian-process model of a hybrid's correction to the bands, 3 runs: 4 to 5 s each on 4 vCPUs (AMD EPYC), summing to 13 s.", "HSE06+SOC single point with band energies, 2 runs (8 atoms, 16 k-points, light settings): 2.9 min (bands at 20 k-points) and 6.0 min (bands at 27 k-points) on 16 vCPUs (AMD EPYC).", "BoltzTraP2, band interpolation and Boltzmann transport (8 atoms, 16 bands, 760 irreducible k-points): 39 s on 4 vCPUs (AMD EPYC).", "BoltzTraP2, band interpolation and search for valleys (8 atoms, 16 bands, 760 irreducible k-points): 33 s on 4 vCPUs (AMD EPYC).", "Together these used 4.0 vCPU-hours and 3 s of an H100."]}}